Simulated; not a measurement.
{"material": "Mo₃Os on InAlAs₂(110)", "family": "metallic compounds on III–V and II–VI semiconductors", "design": {"semiconductor": "InAlAs2", "face": "(110)", "contact": "Mo3Os"}, "name": "Mo₃Os on InAlAs₂(110)", "semiconductor": "InAlAs2", "semiconductor_face": "(110)", "contact": "Mo3Os", "contact_structure": "relaxed from COD 1538575", "contact_space_group": "Pm-3n", "spin": "none, so any magnetic order is left out", "terminating_element": null, "segregated_element": null, "method": "Periodic cells of alternating semiconductor and contact, each with two interfaces and its own orientation of the contact, which takes the strain. The learned potential PET-MAD chose each cell's endings and arrangement. Our DFT code then relaxed all but the semiconductor's middle in r²SCAN (PAW, 480 eV). A barrier joins r²SCAN's Fermi level to the bulk's HSE06 band edges through the electrostatic potential in that middle, with spin–orbit coupling in the valence edge. It and the interface energy are means of the cell's two interfaces. The interface energy is against the bulk semiconductor and the strained contact, whose strain energy is the learned potential's, at the chemical potentials given, which are in the middle of any range that is left free, and against the pure element for any added atoms. That with no reservoir has each cell at the potentials that favour it least, of those that the two crystals allow with the difference between the two mixed elements held as given. A relaxation has settled once its forces are under 0.12 eV/Å and the next step promises under 0.03 eV, or once they are under 0.35 eV/Å and two steps have gained under 0.03 eV.", "check_against_measurements": {"summary": "This method failed its comparison with measurements on such contacts. Against 47 published barriers of cleanly laid contacts on III–V crystals, nearly all pure metals and two on an antimony-covered face, it was 0.30 eV off (root mean square), and 0.19 eV too low on average. The difference between two contacts on one crystal was 0.22 eV off, which is worse than the 0.17 eV of predicting none, though the difference between two semiconductors under one metal did beat that. These compounds, the ordered alloys and interface energies are unchecked. So these values are this method's, and aren't known to be a real contact's.", "properties": {}}, "notes": ["with one cell, the barrier is that of the arrangement found, and another search could give a different one", "arsenic's chemical potential is against its layers as r²SCAN relaxed them, which lie much further apart than in grey arsenic", "every interface is clean and at 0 K; the search lets the outer 3 to 4 Å of each crystal mix, which for a reactive metal can take up most or all of the contact, as that may be only 11 Å thick", "the search is short and can miss the lowest arrangement, and the barriers have no image lowering or band bending", "the k-mesh is shifted to leave out the zone's centre, so states at a band's very edge aren't sampled; a negative barrier means that the Fermi level lies in the band, and its size is rough", "VASP supplied the band edges' small steps from the k-mesh to the true extrema, and the spin–orbit shift", "the two mixed elements' chemical potentials differ as the energies of formation of InAs and AlAs do, or as nearly as the contact allows", "InAlAs₂ is an ordered crystal, which stands for the alloy with equal parts"], "electron_barrier_eV": 0.58, "hole_barrier_eV": 0.78, "hse06_band_gap_eV": 1.36, "interface_energy_J_per_m2": 1.25, "interface_energy_with_no_reservoir_J_per_m2": 1.34, "values_are": "means over the cells", "cells_without_a_result": 0, "barrier_standard_error_eV": 0.14, "barrier_standard_error_is": "from the 0.14 eV by which such a contact's cells usually scatter", "chemical_potentials_against_the_elements_eV": {"In": -0.37, "Al": -0.85, "As": -0.37, "Mo": 0.01, "Os": 0.01}, "cells": [{"contact_face": "(110)", "contact_strains_percent": [2.9, 2.4], "area_angstrom2": 73.6, "formula": "Al21As41In18Mo42Os12", "electron_barrier_eV": 0.58, "hole_barrier_eV": 0.78, "interface_energy_J_per_m2": 1.25, "k_mesh": [4, 4, 1], "largest_force_eV_per_angstrom": 0.104, "relaxation_settled": true, "thickest_mixed_layer_angstrom": 0.0, "contact_atoms": 54, "contact_atoms_over_3.6_angstrom_from_the_semiconductors": 30, "structure_from_the_learned_potential": {"lattice_angstrom": [[4.156, 5.901, 0.0], [-8.311, 5.901, 0.0], [-0.268, -1.762, 38.511]], "species": ["Os", "Os", "Os", "Os", "Mo", "Mo", "Mo", "Mo", "Mo", "Mo", "Mo", "Mo", "Mo", "Al", "Mo", "Al", "As", "As", "As", "Al", "As", "As", "In", "As", "In", "In", "Al", "Al", "Al", "As", "As", "As", "As", "As", "As", "In", "In", "In", "Al", "As", "Al", "As", "Al", "As", "As", "As", "As", "In", "In", "In", "Al", "As", "Al", "As", "Al", "As", "As", "As", "As", "In", "In", "In", "Al", "As", "Al", "As", "Al", "As", "As", "As", "As", "In", "In", "In", "Al", "Al", "As", "As", "Al", "As", "In", "In", "As", "In", "As", "As", "As", "As", "As", "As", "Al", "Al", "As", "Al", "Mo", "Mo", "Mo", "Mo", "Mo", "Mo", "Mo", "Mo", "Os", "Os", "Os", "Os", "Mo", "Mo", "Mo", "Mo", "Mo", "Mo", "Mo", "Mo", "Mo", "Mo", "Mo", "Mo", "Os", "Os", "Os", "Os", "Mo", "Mo", "Mo", "Mo", "Mo", "Mo", "Mo", "Mo", "Mo", "Mo", "Mo", "Mo"], "cartesian_positions_angstrom": [[0.199, 7.418, -14.767], [0.182, 2.883, -14.701], [-4.0, 5.867, -14.712], [-3.95, 10.288, -14.692], [2.86, 6.68, -13.803], [-2.445, 3.633, -13.729], [-6.583, 6.534, -13.704], [-1.357, 9.577, -13.703], [-1.889, 6.534, -13.201], [0.223, 5.163, -13.236], [2.273, 3.701, -13.143], [-3.974, 8.088, -13.088], [-0.186, 2.377, -12.196], [-4.204, 5.381, -12.087], [0.618, 7.903, -12.164], [-3.69, 10.732, -12.067], [2.046, 5.826, -11.508], [-1.89, 8.317, -11.48], [-6.005, 7.638, -11.444], [-1.56, 4.674, -11.307], [-3.973, 4.763, -9.489], [-4.066, 10.62, -9.424], [-2.309, 2.502, -9.52], [-0.249, 4.279, -9.212], [-6.182, 9.049, -9.183], [-1.948, 9.174, -9.003], [-0.055, 5.801, -7.277], [-4.108, 5.943, -7.305], [-4.145, 11.835, -7.282], [-2.027, 7.259, -7.262], [2.006, 7.14, -7.262], [-6.205, 7.258, -7.272], [-4.156, 4.554, -5.194], [-4.156, 10.455, -5.194], [0.0, 4.554, -5.194], [-2.078, 8.852, -5.194], [2.078, 2.951, -5.194], [-2.078, 2.951, -5.194], [-4.156, 5.901, -3.117], [-2.078, 7.249, -3.117], [4.156, 5.901, -3.117], [-6.233, 7.249, -3.117], [0.0, 5.901, -3.117], [2.078, 7.249, -3.117], [-4.156, 4.554, -1.039], [-4.156, 10.455, -1.039], [0.0, 4.554, -1.039], [-2.078, 8.852, -1.039], [2.078, 2.951, -1.039], [-2.078, 2.951, -1.039], [-4.156, 5.901, 1.039], [-2.078, 7.249, 1.039], [4.156, 5.901, 1.039], [-6.233, 7.249, 1.039], [0.0, 5.901, 1.039], [2.078, 7.249, 1.039], [-4.156, 4.554, 3.117], [-4.156, 10.455, 3.117], [0.0, 4.554, 3.117], [-2.078, 8.852, 3.117], [-6.233, 8.852, 3.117], [-2.078, 2.951, 3.117], [-4.156, 5.901, 5.194], [-2.078, 7.249, 5.194], [4.156, 5.901, 5.194], [-6.233, 7.249, 5.194], [0.0, 5.901, 5.194], [2.078, 7.249, 5.194], [-4.147, 10.444, 7.208], [0.003, 4.54, 7.29], [-4.172, 4.595, 7.35], [-2.105, 2.968, 7.26], [-2.068, 8.864, 7.256], [-6.223, 8.834, 7.289], [-4.1, 11.781, 9.259], [-0.038, 5.905, 9.37], [2.086, 7.181, 9.291], [-2.092, 7.224, 9.31], [-4.172, 5.917, 9.498], [-6.233, 7.291, 9.444], [2.042, 3.394, 11.155], [-2.089, 3.051, 11.163], [-4.047, 10.569, 11.319], [-2.052, 8.893, 11.291], [-0.149, 4.748, 11.55], [-4.136, 4.594, 11.633], [-1.74, 7.328, 13.545], [-6.694, 5.444, 13.703], [-2.133, 2.208, 13.694], [2.126, 4.222, 13.862], [-3.921, 4.533, 14.296], [-0.349, 5.169, 14.323], [-4.311, 7.998, 14.563], [0.217, 1.515, 14.622], [-2.113, 9.294, 15.34], [-0.018, 7.819, 15.337], [1.988, 6.257, 15.437], [-4.256, 10.68, 15.506], [-2.644, 6.294, 15.867], [-1.616, 3.424, 15.941], [-5.738, 6.356, 16.007], [1.393, 3.334, 16.118], [-4.22, 4.131, 16.937], [-0.094, 5.593, 16.943], [-4.238, 8.497, 17.032], [-0.098, 1.121, 17.057], [-1.681, 7.763, 17.761], [-2.637, 10.792, 17.822], [1.535, 7.861, 17.81], [2.482, 4.774, 17.893], [-4.216, 6.32, 18.642], [-0.091, 3.373, 18.654], [-2.153, 4.861, 18.62], [-6.308, 7.784, 18.662], [-3.682, 9.284, 19.569], [0.429, 6.342, 19.487], [-0.587, 9.271, 19.487], [3.548, 6.313, 19.556], [-2.153, 7.059, 20.362], [2.007, 4.118, 20.4], [-6.295, 5.58, 20.385], [-2.167, 2.63, 20.366], [-4.744, 7.792, 21.275], [-0.621, 4.836, 21.196], [-3.728, 4.845, 21.258], [0.476, 1.921, 21.213], [-2.156, 9.266, 22.121], [2.004, 6.332, 22.136], [-0.078, 7.803, 22.127], [-4.213, 10.76, 22.128], [-5.858, 6.276, 22.974], [-1.616, 3.315, 22.896], [-2.62, 6.363, 22.948], [1.474, 3.414, 22.92]]}, "structure_relaxed_in_r2scan": {"lattice_angstrom": [[4.156, 5.901, 0.0], [-8.311, 5.901, 0.0], [-0.298, -1.749, 38.551]], "species": ["Os", "Os", "Os", "Os", "Mo", "Mo", "Mo", "Mo", "Mo", "Mo", "Mo", "Mo", "Mo", "Al", "Mo", "Al", "As", "As", "As", "Al", "As", "As", "In", "As", "In", "In", "Al", "Al", "Al", "As", "As", "As", "As", "As", "As", "In", "In", "In", "Al", "As", "Al", "As", "Al", "As", "As", "As", "As", "In", "In", "In", "Al", "As", "Al", "As", "Al", "As", "As", "As", "As", "In", "In", "In", "Al", "As", "Al", "As", "Al", "As", "As", "As", "As", "In", "In", "In", "Al", "Al", "As", "As", "Al", "As", "In", "In", "As", "In", "As", "As", "As", "As", "As", "As", "Al", "Al", "As", "Al", "Mo", "Mo", "Mo", "Mo", "Mo", "Mo", "Mo", "Mo", "Os", "Os", "Os", "Os", "Mo", "Mo", "Mo", "Mo", "Mo", "Mo", "Mo", "Mo", "Mo", "Mo", "Mo", "Mo", "Os", "Os", "Os", "Os", "Mo", "Mo", "Mo", "Mo", "Mo", "Mo", "Mo", "Mo", "Mo", "Mo", "Mo", "Mo"], "cartesian_positions_angstrom": [[0.259, 7.441, -14.818], [0.202, 2.847, -14.723], [-3.923, 5.889, -14.754], [-3.87, 10.261, -14.703], [2.902, 6.657, -13.833], [-2.398, 3.69, -13.738], [-6.483, 6.538, -13.72], [-1.279, 9.543, -13.727], [-1.837, 6.532, -13.191], [0.291, 5.19, -13.254], [2.321, 3.736, -13.153], [-3.891, 8.102, -13.11], [-0.096, 2.369, -12.27], [-4.171, 5.372, -12.101], [0.762, 7.918, -12.233], [-3.662, 10.764, -12.075], [2.097, 5.826, -11.482], [-1.788, 8.363, -11.494], [-5.903, 7.63, -11.47], [-1.5, 4.683, -11.306], [-3.994, 4.817, -9.486], [-4.056, 10.6, -9.419], [-2.386, 2.538, -9.519], [-0.251, 4.239, -9.194], [-6.169, 9.015, -9.198], [-1.93, 9.168, -9.004], [-0.062, 5.798, -7.283], [-4.118, 5.951, -7.294], [-4.162, 11.837, -7.29], [-2.032, 7.26, -7.253], [1.99, 7.15, -7.258], [-6.218, 7.257, -7.257], [-4.156, 4.554, -5.194], [-4.156, 10.455, -5.194], [0.0, 4.554, -5.194], [-2.078, 8.852, -5.194], [2.078, 2.951, -5.194], [-2.078, 2.951, -5.194], [-4.156, 5.901, -3.117], [-2.078, 7.249, -3.117], [4.156, 5.901, -3.117], [-6.233, 7.249, -3.117], [0.0, 5.901, -3.117], [2.078, 7.249, -3.117], [-4.156, 4.554, -1.039], [-4.156, 10.455, -1.039], [0.0, 4.554, -1.039], [-2.078, 8.852, -1.039], [2.078, 2.951, -1.039], [-2.078, 2.951, -1.039], [-4.156, 5.901, 1.039], [-2.078, 7.249, 1.039], [4.156, 5.901, 1.039], [-6.233, 7.249, 1.039], [0.0, 5.901, 1.039], [2.078, 7.249, 1.039], [-4.156, 4.554, 3.117], [-4.156, 10.455, 3.117], [0.0, 4.554, 3.117], [-2.078, 8.852, 3.117], [-6.233, 8.852, 3.117], [-2.078, 2.951, 3.117], [-4.156, 5.901, 5.194], [-2.078, 7.249, 5.194], [4.156, 5.901, 5.194], [-6.233, 7.249, 5.194], [0.0, 5.901, 5.194], [2.078, 7.249, 5.194], [-4.152, 10.439, 7.207], [0.003, 4.543, 7.289], [-4.168, 4.584, 7.339], [-2.099, 2.962, 7.264], [-2.075, 8.859, 7.26], [-6.225, 8.833, 7.286], [-4.114, 11.774, 9.256], [-0.047, 5.904, 9.374], [2.078, 7.182, 9.292], [-2.105, 7.23, 9.318], [-4.175, 5.898, 9.488], [-6.24, 7.265, 9.409], [2.043, 3.37, 11.111], [-2.088, 3.052, 11.164], [-4.072, 10.578, 11.326], [-2.088, 8.897, 11.307], [-0.145, 4.737, 11.547], [-4.15, 4.576, 11.632], [-1.746, 7.33, 13.602], [-6.648, 5.484, 13.741], [-2.123, 2.243, 13.725], [2.145, 4.216, 13.871], [-3.915, 4.595, 14.307], [-0.332, 5.161, 14.35], [-4.339, 7.983, 14.587], [0.257, 1.567, 14.594], [-2.093, 9.307, 15.373], [0.003, 7.83, 15.367], [2.021, 6.261, 15.458], [-4.224, 10.702, 15.499], [-2.58, 6.302, 15.905], [-1.584, 3.413, 15.964], [-5.734, 6.357, 16.057], [1.401, 3.38, 16.129], [-4.178, 4.111, 16.939], [-0.059, 5.611, 16.998], [-4.229, 8.478, 17.058], [-0.066, 1.155, 17.057], [-1.679, 7.749, 17.817], [-2.616, 10.75, 17.826], [1.551, 7.872, 17.836], [2.531, 4.761, 17.918], [-4.193, 6.306, 18.639], [-0.056, 3.387, 18.704], [-2.129, 4.842, 18.664], [-6.281, 7.784, 18.678], [-3.654, 9.276, 19.631], [0.466, 6.347, 19.529], [-0.567, 9.281, 19.524], [3.585, 6.312, 19.577], [-2.129, 7.053, 20.395], [2.042, 4.121, 20.418], [-6.279, 5.588, 20.398], [-2.136, 2.627, 20.383], [-4.719, 7.772, 21.28], [-0.596, 4.84, 21.235], [-3.719, 4.859, 21.259], [0.512, 1.901, 21.234], [-2.134, 9.269, 22.151], [2.022, 6.318, 22.142], [-0.051, 7.831, 22.141], [-4.199, 10.742, 22.173], [-5.842, 6.272, 22.999], [-1.589, 3.304, 22.914], [-2.605, 6.381, 22.981], [1.53, 3.387, 22.944]]}}], "notes_on_the_results": {"notes": ["the search could add or remove atoms at the chemical potentials given, as if from a reservoir, and the interface energy includes what that gained; had the two crystals been their only source, with pure elements left over or the alloy's proportions shifted, the same cells would give 1.34 J/m², or less if those elements reacted in turn"]}, "run_times": ["structure search with the learned potential PET-MAD, 2 runs (134 to 196 atoms): 744 to 987 s each on 16 vCPUs (AMD EPYC).", "r²SCAN relaxation in our DFT code (134 atoms): 413 s on 16 vCPUs (Intel Xeon).", "r²SCAN single point in our DFT code (134 atoms): 940 s on 16 vCPUs (AMD EPYC)."]}